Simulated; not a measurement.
{"formula": "LaScRh", "space_group": "P4/nmm", "property": "optical response and colour of a metal", "method": {"name": "r²SCAN", "program": "dft", "known_error": "In our tests on 21 metals, its reflectance near 633 nm missed the measured one by 4 percentage points in the median, but by 19 to 28 in copper, TiN and AuAl₂, and in an earlier test by 38 in VN."}, "notes": ["The spectrum is that of independent particles, without local fields or spin–orbit coupling. The free electrons' damping isn't calculated, but taken as 0.1 eV. The transitions between bands are smeared by 0.1 eV, and their lifetimes, which would smooth peaks and dips, are left out.", "A reflectance is a flat surface's at normal incidence, and the colour is that of its mirror reflection in daylight. They and ε are means over polarisations. The film is free-standing and has that mean ε, and the sunlight is AM1.5G. The sphere is far smaller than the wavelength, and a value for a range is a mean over photon energy. The dip is the lowest clear local minimum from 390 to 750 nm, and its place is only rough.", "r²SCAN misplaces the f levels of La, so the transitions from or to them are unreliable.", "The lowest plasmon is taken as the first energy at which ε₁ rises through zero with an ε₂ under 2, or under 5 if that zero is sharp. The strongest peak of energy loss can lie far higher. Over 8 eV ε₁ often grazes zero, so the plasmon can be many eV wide, and another zero could have counted. Its energy hasn't been tested against measurement."], "structure": {"origin_choice": 2, "cell": {"a": 4.696, "c": 6.509}, "sites": [["La", "2c", 0.25, 0.25, 0.3788], ["Sc", "2a", 0.75, 0.25, 0], ["Rh", "2c", 0.25, 0.25, 0.7779]], "relaxed_in": "r²SCAN", "starting_structure": "a calculated one from the Alexandria database"}, "values": {"unscreened_plasma_energy_of_free_electrons_eV": 4.0, "least_unscreened_plasma_energy_over_polarisations_eV": 3.57, "polarisation_of_plasmon_and_onset": "along c", "lowest_plasmon_eV": 12.19, "interband_onset_eV": null, "reflectance_percent": {"450 nm": 47, "550 nm": 52, "633 nm": 45, "650 nm": 45}, "permittivity_at_633_nm": {"ε1": 5.0, "ε2": 15}, "dip_in_reflectance": {"wavelength_nm": 660, "reflectance_percent": 44}, "interband_ε2": {"0.5 eV": 46, "0.75 eV": 29, "1 eV": 26, "1.25 eV": 17, "1.5 eV": 16, "2 eV": 15, "3 eV": 14, "5 eV": 8.6}, "colour_CIELAB": {"L*": 76, "a*": -6, "b*": 3, "C*": 7}, "sunlight_absorbed_by_an_opaque_piece_percent": 46, "daylight_through_a_10_nm_film_percent": 25, "width_of_hyperbolic_range_eV": 0.0, "absorption_of_a_small_sphere_in_water_um2_per_um3": {"400 to 700 nm": 15, "700 to 1350 nm": 7.5}, "mean_interband_ε2_from_800_to_2500_nm": 25}, "ground_state": {"method": "r²SCAN", "program": "dft", "energy_above_hull_meV_per_atom": 53, "magnetic_order": "none"}, "notes_on_the_results": {"notes": ["The free electrons' plasma energy is 4.00 eV (3.6 across c and 4.8 along c). The plasmon is given for light polarised along c, where the crystal conducts best. That polarisation's ε₁ first rises through zero at 2.10 eV, but with an ε₂ of 19 that is too damped to count as a plasmon. The lowest zero that is sharp, or has little loss, is the plasmon at 12.19 eV.", "Up to 8 eV, the mean ε₂ of the transitions between bands has a local peak of 20 at 2.3 eV. For light polarised along c, the ε₂ of the transitions between bands is already over 1 at 0.3 eV, the lowest energy that is looked at, so no onset is given. A clear window, in which it stays under 1 just above the plasmon, is looked for only where the plasmon lies under 5 eV.", "At 633 nm, by axis, ε is 8.2 + 13i across c and −1.5 + 18i along c. Depending on the polarisation, it reflects 41% across c and 54% along c, a contrast of 13 points.", "The absorption of a small sphere of it in water has no strong, clear peak between 0.5 and 5 eV, but rises to 63 μm² per μm³ by 5 eV. The sphere's plasmon needs ε₁ near −3.5 and a small ε₂.", "From 2.46 eV to 3.36 eV, ε₁ is negative for one polarisation and positive for another, and that is the widest of several such stretches. But to count as hyperbolic it has to be larger in size than ε₂ in both, and no such range is 0.05 eV wide. Within that stretch it comes nearest at 3.11 eV, where ε is 2.4 + 14i across c and −2.5 + 14i along c."]}, "run_times": {"this_property": ["r²SCAN single point with independent-particle optics (6 atoms, 400 k-points, 100-point k-mesh for the optics, 126 bands, k·p interpolation between the k-points): 61 s on 4 vCPUs (Intel Xeon)."]}}